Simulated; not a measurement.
{"formula": "Tl3NpSe4", "space_group": "C2/c", "property": "Mössbauer parameters", "of": {"nucleus": "237Np"}, "method": {"name": "r²SCAN+rVV10", "program": "dft", "known_error": "In our tests its isomer shifts missed 6 measured ones by 6 mm/s on average, of a range of 92."}, "notes": ["The parameters are for atoms at rest. They are calculated with harder PAW data than usual. Velocities are for the γ ray of 59.54 keV. The coupling is eQVzz, for the ground level's tabulated quadrupole moment Q of +3886 mb (Stone, IAEA, INDC(NDS)-0833, 2021). A site's number counts its element's sites in the structure's order.", "The isomer shift is against NpAl₂, from the density at the nucleus by a straight line that is fitted to the measured shifts of 6 sites. So few sites, of which only one is in a metal, make the known error itself unsure. The one of Np(VI) was missed by 16 mm/s when it was left out of the fit. We haven't compared this nucleus's calculated couplings with measured ones.", "Spin–orbit coupling is left out, which can move the gradients at and beside Tl and Np. In our tests it moved some heavy elements' by next to nothing, and Bi's in Bi₂Se₃ by over half.", "The gradients are those of the magnetic state, whose order, uneven filling of the orbitals or slight distortion can give a site a gradient or an asymmetry that the structure's symmetry forbids.", "The remaining notes are on the crystal's structure and ground state.", "A partly filled 5f shell has several states in r²SCAN, and a calculation can end in one that is up to 0.1 eV per atom above the lowest, with another gap and another ranking of the magnetic orders. An order of the 5f electrons can distort a crystal far more here than it really does: in our tests it strained a cubic one by 3.5%.", "The ground state's moments on neptunium are the spins alone, without the orbital moments that spin–orbit coupling brings. The real moments on neptunium, and their order, may be quite different, or they may vanish.", "r²SCAN puts the filled 5f levels of neptunium too high and the empty ones too low, so the real gap may be much wider than r²SCAN's.", "r²SCAN+rVV10 can choose the wrong magnetic order, or give one to a crystal that really has none."], "caution": "The crystal's structure or ground state is in some doubt; see the notes after the results.", "structure": {"cell": {"a": 15.732, "b": 17.553, "c": 7.211, "beta": 107.38}, "sites": [["Tl", "4e", 0, 0.1861, 0.25], ["Tl", "4e", 0, 0.7048, 0.25], ["Tl", "8f", 0.2486, 0.1869, 0.7262], ["Tl", "8f", 0.2496, 0.4341, 0.7507], ["Np", "4e", 0, 0.4408, 0.25], ["Np", "4e", 0, 0.9363, 0.25], ["Se", "8f", 0.0977, 0.3247, 0.506], ["Se", "8f", 0.1056, 0.0487, 0.4972], ["Se", "8f", 0.1088, 0.448, 0.0023], ["Se", "8f", 0.1175, 0.1814, 0.9589]], "relaxed_in": "r²SCAN+rVV10", "starting_structure": "a calculated one from the Alexandria database"}, "values": {"sites": {"Np1": {"isomer_shift_mm_per_s": 0, "quadrupole_coupling_mm_per_s": null}, "Np2": {"isomer_shift_mm_per_s": 2, "quadrupole_coupling_mm_per_s": null}}, "mean_isomer_shift_mm_per_s": 1}, "ground_state": {"method": "r²SCAN+rVV10", "program": "dft", "energy_above_hull_meV_per_atom": 42, "magnetic_order": "ferromagnetic", "kind_of_order_is_decided_in_this_method": false}, "notes_on_the_results": {"notes": ["At Np1 the calculation gives a quadrupole coupling eQVzz of −38.23 mm/s, from Vzz = −19.5 along c and η = 0.16, with Vzz in 10²¹ V/m².", "At Np2 the calculation gives a quadrupole coupling eQVzz of +6.52 mm/s, from Vzz = +3.33 at 72° to its shortest bond (to Se) and η = 0.87, with Vzz in 10²¹ V/m².", "No quadrupole coupling is given as a value, since the f shell may be partly filled, and this calculation can't be relied on for which of its orbitals are filled.", "No hyperfine field is given, since at Np it usually comes mostly from the 5f electrons' orbital moment, which needs spin–orbit coupling.", "The remaining notes are on the crystal's structure and ground state.", "The crystal's relaxation began in space group P2/c with 16 atoms in the primitive cell, and didn't keep that symmetry.", "The magnetic order is undecided, since an order that lay near or below parallel spins in rougher runs has no final run on this structure.", "The ground state's band edges weren't searched for again with spin–orbit coupling, so its gap with that may be too wide."]}, "run_times": {"this_property": ["r²SCAN+rVV10 single point with electric field gradients (32 atoms, 120 k-points, spin-polarised, 800 eV cutoff): 69 min on 32 vCPUs (Intel Xeon)."]}}